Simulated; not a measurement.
{"formula": "CuNpBr6", "space_group": "C2", "property": "magnetic ground state among collinear orders", "method": {"name": "r²SCAN+rVV10", "program": "dft", "known_error": "On compounds of Ce, Yb and the actinides in our tests, it told rightly whether a magnet has a net moment or is an antiferromagnet in 29 of 41, and gave moments to 30 of 43 that have no magnetic order."}, "notes": ["The moments are spins alone, and a site's is that within a sphere whose radius is about 0.4 of its atom's shortest bond.", "A label such as Br1 counts that element's sites, in the structure's order.", "The values with spin–orbit coupling rest on a further run, with no atom moved and the spins started along c. All the others leave it out. A small change in an actinide's spin doesn't show that the coupling matters little.", "r²SCAN binds monovalent Cu in halides too weakly against divalent Cu and the metal, by 0.3 to 0.5 eV for each Cu atom in our tests against measurement. So it makes the real CuCl, CuBr and CuI unstable, and halides with less Cu too stable.", "A partly filled 5f shell has several states in r²SCAN, and a calculation can end in one that is up to 0.1 eV per atom above the lowest, with another gap and another ranking of the magnetic orders.", "The moments on neptunium are the spins alone, without the orbital moment, which opposes the spin and is usually as large or larger. The real moments on neptunium, and their order, may be quite different, or they may vanish.", "r²SCAN puts the filled 5f levels of neptunium too high and the empty ones too low, so the real gap may be much wider than r²SCAN's, as it was by 1.5 to 2 eV in our tests of three dioxides."], "caution": "Some of these results are doubtful; see the notes after them.", "structure": {"cell": {"a": 6.656, "b": 11.799, "c": 6.666, "beta": 103.1}, "sites": [["Cu", "2a", 0, 0, 0], ["Np", "2b", 0, 0.1044, 0.5], ["Br", "4c", 0.2089, 0.9375, 0.7725], ["Br", "4c", 0.2264, 0.2615, 0.7379], ["Br", "4c", 0.2188, 0.5863, 0.7517]], "relaxed_in": "r²SCAN+rVV10", "starting_structure": "a calculated one, made by putting other elements into a structure from the Materials Project or the Crystallography Open Database and relaxing it with the learned potential PET-OMat"}, "values": {"magnetic_order": "antiferromagnetic", "net_moment_μB_per_formula_unit": 0.0, "site_moments_μB": {"Cu": [0.47, -0.47], "Np": [2.9, -2.9], "Br1": [0.1, -0.1], "Br2": [0.04, -0.04], "Br3": [0.1, -0.1]}, "with_spin_orbit": {"sizes_of_spin_moments_μB": {"Cu": 0.45, "Np": 2.74}}, "without_it_on_the_same_k_points": {"sizes_of_spin_moments_μB": {"Cu": 0.47, "Np": 2.9}}}, "ground_state": {"method": "r²SCAN+rVV10", "program": "dft", "energy_above_hull_meV_per_atom": 31}, "notes_on_the_results": {"notes": ["By their coarse meshes of k-points, the list's energies can be several meV off.", "The crystal's relaxation moved far from the starting structure.", "Spins are opposed in all of the Cu–Np pairs at 3.55 Å. The spins form alternating (1 1 −2) layers, 3.1 Å apart.", "This is the lowest state found from 17 collinear starts. The list's distances and energies, per Cu or Np atom, are from rougher runs with fewer k-points, on the structure to which parallel spins first relaxed. With the two compared states relaxed and with the full k-points, this state lies 64 meV per Cu or Np atom below the state that parallel spins led to. The list leaves out further states, from −54 up."]}}